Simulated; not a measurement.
{"formula": "PdTi2S6", "space_group": "P-1", "property": "effective masses", "method": {"name": "r²SCAN+rVV10 without spin–orbit coupling or phonons, as the bare bands' conductivity masses, averaged over each edge's carriers at 300 K", "program": "The DFT code and BoltzTraP2 26.3.1"}, "notes": ["A carrier's mass is the harmonic mean over directions.", "The distance to the next band is the least at one k-point, among the states within 0.1 eV of the edge.", "Coordinates of k are in the reciprocal axes of the conventional cell."], "caution": "Some of these results are doubtful; see the notes after them.", "values": {"electron_mass_mₑ": 0.55, "electron_masses_by_direction_mₑ": {"at 7° from a": 0.24, "at 15° from c": 1.1, "at 15° from the normal to the ac plane": 2.7}, "electron_mass_within_layers_mₑ": 0.4, "electron_density_of_states_mass_mₑ": 1.4, "effective_density_of_conduction_states_at_300_K_per_cm3": 4.2e+19, "conduction_bottom_at": "zone-boundary point k = (0.5, 0, 0)", "distance_to_the_next_conduction_band_eV": 0.23, "hole_mass_mₑ": 1.0, "hole_masses_by_direction_mₑ": {"at 19° from a": 0.38, "at 8° from [101]": 2.9, "at 3° from the normal to the ac plane": 30}, "hole_mass_within_layers_mₑ": 0.67, "hole_density_of_states_mass_mₑ": 3.1, "effective_density_of_valence_states_at_300_K_per_cm3": 1.4e+20, "valence_top_at": "Γ", "distance_to_the_next_valence_band_eV": 0.24}, "structure": {"cell": {"a": 3.252, "b": 5.92, "c": 9.701, "alpha": 101.96, "beta": 97.04, "gamma": 104.46}, "sites": [["Pd", "1a", 0, 0, 0], ["Ti", "2i", 0.434, 0.0582, 0.7274], ["S", "2i", 0.0368, 0.8335, 0.4494], ["S", "2i", 0.1082, 0.3062, 0.8809], ["S", "2i", 0.1766, 0.2362, 0.2373]], "relaxed_in": "r²SCAN+rVV10", "starting_structure": "a calculated one from the Alexandria database"}, "ground_state": {"method": "r²SCAN+rVV10", "program": "dft", "energy_above_hull_meV_per_atom": 121, "magnetic_order": "none"}, "notes_on_the_results": {"notes": ["The gap of these bands, 0.51 eV, is well under HSE06's with spin–orbit coupling, 1.10, so a light band's mass is probably too light.", "The remaining notes are on the crystal's structure and ground state.", "At its size, the gap in r²SCAN+rVV10 is typically 20 to 40% too narrow, by our tests, and can be under half the real one."], "on_the_method": {"known_error": "These bands' gap is far from HSE06's, which our tests don't cover, and a light band's mass can then be off by a factor of two or more."}}, "run_times": {"this_property": ["r²SCAN+rVV10 single point with band energies, 5 runs (9 atoms, 150 k-points): from 8 s (bands at 307 k-points) to 11 s (bands at 320 k-points) on 16 vCPUs (AMD EPYC), summing to 49 s.", "BoltzTraP2, band interpolation and Boltzmann transport (9 atoms, 5 bands, 707 irreducible k-points): 17 s on 4 vCPUs (AMD EPYC).", "Together these used 14 vCPU-minutes."]}}